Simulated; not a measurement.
{"formula": "BaAg2TiSe3S", "space_group": "P1", "property": "Seebeck coefficient against doping and temperature", "of": {"carriers": "holes"}, "method": {"name": "Boltzmann equation at a constant relaxation time, on HSE06's bands with spin–orbit coupling, as our own script fitted them to its levels and r²SCAN's", "program": "The DFT code and BoltzTraP2 26.3.1", "known_error": "In our tests on 16 doped crystals with gaps under 1 eV in r²SCAN, it missed 66 measured coefficients by 20 μV/K in the median, and nine in ten by under 70."}, "notes": ["BoltzTraP2 interpolated the bands from 415 k-points that symmetry leaves distinct, and misses further points near the edges by about 1 meV.", "Each mass is that of one parabolic band with as many holes and the same conductivity or Seebeck coefficient.", "The values without an axis are for grains of all orientations side by side. In so low a symmetry the axes are the conductivity's principal ones, which are found anew at each doping and temperature.", "While one sign of carrier conducts, the coefficient depends on how the relaxation time changes with energy, and not on its length. The second set of values has scattering in proportion to the density of states, which in doped crystals missed measurements by more, nearly always falling short, and sometimes had the wrong sign.", "The highest power factor is sought among the dopings of 10¹⁷ to 10²¹ per cm³ that give the coefficient the carriers' own sign, and leave the Fermi level within 0.5 eV of the gap.", "Doping only moves the Fermi level in the static crystal's bands, which is crude at 10²¹ per cm³. Phonon drag and polarons are left out, and whether the crystal can be so doped or so heated isn't calculated.", "The remaining notes are on the crystal's structure and ground state.", "r²SCAN+rVV10 puts Cu's and Ag's filled d levels too high, so such a compound's gap is typically 0.6 to 1.1 eV too narrow, and can close."], "caution": "Some of these results are doubtful; see the notes after them.", "values": {"net_doping_per_cm3": [1e+18, 1e+19, 1e+20, 1e+21], "seebeck_coefficient_microvolt_per_K": {"300 K": [388, 198, 63, null], "600 K": [479, 284, 116, null], "900 K": [535, 339, 159, null]}, "seebeck_coefficient_with_scattering_by_density_of_states_microvolt_per_K": {"300 K": [341, 155, 35, null], "600 K": [426, 233, 72, null], "900 K": [477, 281, 105, null]}, "seebeck_coefficient_by_axis_microvolt_per_K": {"best conducting": {"300 K": [385, 195, 61, null], "600 K": [475, 280, 113, null], "900 K": [530, 334, 155, null]}, "second": {"300 K": [389, 199, 63, null], "600 K": [480, 285, 116, null], "900 K": [535, 339, 158, null]}, "third": {"300 K": [393, 203, 66, null], "600 K": [486, 291, 122, null], "900 K": [542, 346, 166, null]}}, "conductivity_over_relaxation_time_1e18_per_ohm_m_s": {"300 K": [0.064, 0.63, 5.7, null], "600 K": [0.06, 0.59, 5.4, null], "900 K": [0.056, 0.55, 5.2, null]}, "conductivity_over_relaxation_time_by_axis_1e18_per_ohm_m_s": {"best conducting": {"300 K": [0.087, 0.86, 7.3, null], "600 K": [0.079, 0.78, 7.0, null], "900 K": [0.073, 0.72, 6.6, null]}, "second": {"300 K": [0.061, 0.61, 5.5, null], "600 K": [0.058, 0.57, 5.3, null], "900 K": [0.054, 0.54, 5.0, null]}, "third": {"300 K": [0.043, 0.43, 4.1, null], "600 K": [0.042, 0.42, 4.0, null], "900 K": [0.041, 0.41, 3.9, null]}}, "undoped_seebeck_coefficient_microvolt_per_K": {"900 K": 521}, "undoped_seebeck_coefficient_with_scattering_by_density_of_states_microvolt_per_K": {"900 K": 749}, "undoped_seebeck_coefficient_by_axis_microvolt_per_K": {"best conducting": {"900 K": 510}, "second": {"900 K": 584}, "third": {"900 K": 461}}, "undoped_conductivity_over_relaxation_time_1e18_per_ohm_m_s": {"900 K": 0.0022}, "undoped_conductivity_over_relaxation_time_by_axis_1e18_per_ohm_m_s": {"best conducting": {"900 K": 0.0028}, "second": {"900 K": 0.002}, "third": {"900 K": 0.0017}}, "undoped_carriers_of_each_sign_per_cm3": {"900 K": 3.3e+16}, "fermi_level_below_the_valence_band_top_eV": {"300 K": [-0.05, 0.02, 0.16, null], "600 K": [-0.16, -0.04, 0.15, null], "900 K": [-0.29, -0.11, 0.12, null]}, "conductivity_mass_in_electron_masses": {"300 K": [0.44, 0.45, 0.5, null], "600 K": [0.47, 0.48, 0.52, null], "900 K": [0.51, 0.51, 0.54, null]}, "seebeck_mass_in_electron_masses": {"300 K": [0.44, 0.44, 0.46, null], "600 K": [0.45, 0.45, 0.47, null], "900 K": [0.46, 0.46, 0.48, null]}, "highest_power_factor_over_relaxation_time_1e10_W_per_m_K2_s": {"300 K": 2.7, "600 K": 7.4, "900 K": 13}, "doping_at_that_power_factor_per_cm3": {"300 K": 2e+19, "600 K": 7e+19, "900 K": 1e+20}, "seebeck_coefficient_at_that_power_factor_microvolt_per_K": {"300 K": 137, "600 K": 135, "900 K": 139}, "gap_of_these_bands_eV": 1.33}, "structure": {"cell": {"a": 6.347, "b": 6.48, "c": 6.613, "alpha": 100.71, "beta": 117.88, "gamma": 108.89}, "sites": [["Ag", "1a", 0, 0, 0], ["Ag", "1a", -0.0016, 0.2617, 0.3967], ["Ba", "1a", 0.4506, 0.6721, 0.1869], ["Ti", "1a", 0.5043, 0.1994, 0.7083], ["Se", "1a", 0.0937, 0.8531, 0.358], ["Se", "1a", 0.5107, 0.1739, 0.0706], ["Se", "1a", 0.5063, 0.5663, 0.6892], ["S", "1a", 0.8647, 0.2025, 0.7171]], "relaxed_in": "r²SCAN+rVV10", "starting_structure": "a calculated one from the Open Quantum Materials Database"}, "ground_state": {"method": "r²SCAN+rVV10", "program": "dft", "energy_above_hull_meV_per_atom": 47, "magnetic_order": "none"}, "notes_on_the_results": {"notes": ["The bands are r²SCAN's, corrected by a fit to HSE06's own levels at 44 k-points. Near the edges the fit misses a point that is left out of it by about 4 meV, on average.", "The bands have a gap of 1.33 eV, against a gap of 0.73 eV in r²SCAN with spin–orbit coupling.", "Within 0.3 eV of their top, the valence bands have maxima at the zone-boundary point k = (−0.5, 0.5, 0.5) (one valley). Here k is in the reciprocal axes of the conventional cell. Valleys with a barrier of under 15 meV between them count as one.", "The undoped values hang on the gap, and the coefficient above all on the assumption that electrons and holes have the same relaxation time. At 900 K they hold only for a perfect crystal, since a real one's defects can outnumber so few carriers. At 300 and 600 K the gap is too wide for the sums to give them.", "A null Seebeck coefficient at one doping is where the Fermi level would lie over 0.5 eV beyond the gap, which wasn't calculated.", "The remaining notes are on the crystal's structure and ground state.", "The crystal's relaxation moved far from the starting structure."]}, "run_times": {"this_property": ["r²SCAN single point (8 atoms, 4×4×4 k-mesh): 23 s on 4 vCPUs (AMD EPYC).", "r²SCAN single point (8 atoms, 6×6×6 k-mesh): 15 s on 16 vCPUs (AMD EPYC).", "r²SCAN single point with band energies (8 atoms, 5×5×5 k-mesh, bands at 322 k-points): 23 s on 16 vCPUs (AMD EPYC).", "r²SCAN single point with band energies, 2 runs (8 atoms, 5×5×5 k-mesh): 38 s (bands at 39 k-points) and 43 s (bands at 45 k-points) on 4 vCPUs (AMD EPYC).", "r²SCAN+SOC single point with band energies, 6 runs (8 atoms, 120 k-points): from 50 s (bands at 47 k-points) to 1.8 min (bands at 112 k-points) on 16 vCPUs (Intel Xeon), summing to 7.1 min.", "Gaussian-process model of a hybrid's correction to the bands, 3 runs: 3 to 4 s each on 4 vCPUs (Intel Xeon), summing to 10 s.", "HSE06+SOC single point with band energies, 2 runs (8 atoms, 3×3×3 k-mesh, light settings): 3.9 min (bands at 12 k-points) and 5.3 min (bands at 18 k-points) on 16 vCPUs (Intel Xeon).", "BoltzTraP2, band interpolation and Boltzmann transport (8 atoms, 12 bands, 415 irreducible k-points): 13 s on 4 vCPUs (Intel Xeon).", "BoltzTraP2, band interpolation and search for valleys (8 atoms, 12 bands, 415 irreducible k-points): 8 s on 4 vCPUs (Intel Xeon).", "Together these used 4.6 vCPU-hours."]}}